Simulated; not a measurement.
{"what": "The passage of one In atom through monolayer 1H-MoS₂ with one S vacancy in the upper face, at 2% biaxial tension.", "series": ["Metals through monolayer 1H-MoS₂ with one S vacancy in the upper face, at 2% biaxial tension (the metal changes)", "In through monolayer 1H-MoS₂ with one S vacancy in the upper face, under biaxial tension (the strain changes)"], "method": "Plane-wave PAW DFT in our DFT code, with a smooth cutoff about 450 eV, Gaussian smearing of 0.01 eV, a dipole correction and a search for lower electronic states at each minimum and top. Structures, and every value that names no other method, are from r²SCAN+rVV10 on Γ alone, at its own lattice constant. The values of HSE06+rVV10, rev-vdW-DF2, RPBE are single points at those structures, and not their own minima or saddles. HSE06's rVV10 has our DFT code's own fitted damping. RPBE has no dispersion. Each value under energies includes the change that r²SCAN+rVV10 gave on a Γ-centred 3×3 k-mesh. The periodic cell is neutral, with one guest, and the sheet free-standing, with no substrate, metal film or field. Energies are static, with no zero-point or thermal terms, and with collinear spin and no spin–orbit coupling.", "search": "The learned potential PET-MAD-S 1.6 proposed the structures: it dropped the atom on up to ten spots of each face (or of one, where they're alike) and put it at 16 random places in the sheet, all within 2.5 Å of the defect's middle, and relaxed 11 ways through, of which 3 had their minima relaxed in DFT. The minima and tops given here were then relaxed in r²SCAN+rVV10, with every atom free and the cell fixed, the tops by a climbing elastic band. The atom was also dropped into the widest channel in r²SCAN+rVV10 itself. The path is the lowest over all those hops, which may be joined through copies by symmetry. Hops that looked far lower than the highest weren't climbed. No path was tried on which the atom stays behind in place of one of the sheet's, so a lower route may exist.", "lab_check": "The barriers are unchecked, as we found no measured one for a metal's passage through a known opening. Against related measurements, mostly on supported sheets or bulk crystals, r²SCAN+rVV10 missed two of our marks. Taking a top under the free atom's energy plus 0.3 eV as passable, it gave 4 of 5 reported outcomes (3 of them inferred with DFT's help), but not the only one that was blocked, Au at bilayer silica. For K on graphene it gave a binding 46% (0.46 eV) stronger, and a height just over 7% lower, than those on graphite, against marks of 25% and 7%. It met our marks on 6 bond lengths in graphene's holes (1.2% off on average; 4 are EXAFS fits of N-doped carbon powders) and on adatoms' sites and magnetism (5 of 6 right, but not Co's site).", "known_errors": "The search can miss a lower path or minimum. A second one, with other random starts and twice the effort, moved 5 of 58 random cases' barriers by over 0.1 eV: one down by 0.4 eV (53%), and four up by 8 to 14%. Another learned potential led DFT to a barrier over 0.1 eV lower in 2 of 27 (by 4 to 5%), and to such a deeper minimum in 1 of 28 (by 7% of its binding). Cells about twice as large moved 10 barriers by 0.05 eV on average (1.5% of their mean, but 45% of the smallest), and their binding energies by up to 7%, though the cases that depend most on the k-mesh weren't among them. In 4 cases VASP, on the same structures, differed by up to 0.02 eV in the barrier (at most 8%) and up to 0.13 eV in the binding energy (29% of that one).", "definitions": "A minimum counts if the guest has pulled none of the sheet's atoms from its place and lies within 3.3 Å of the defect's axis, or else only where no other was found. A landing is the lowest such one that an atom dropped from that side relaxed into, which can lie within the sheet, or at which the proposed paths stopped at over 2.1 Å from the middle on that side, if the way from there has the same top. A barrier is the path's top over that landing, so it leaves out the energy to get away again afterwards. The binding energy is the free atom's and the empty sheet's, less that of the deepest minimum that counts, which needn't lie on the path. A height is over the sheet's middle plane, as that lies about the atom. The solid metal is tetragonal In.", "doubts": ["Some of these results are doubtful; see the notes after them."], "empty_sheet": {"cell": "Mo27S53", "unstrained_lattice_constant_A": 3.172, "faces_are_alike": false, "widest_straight_channel_radius_to_the_nuclei_A": 1.81, "cell_moment_muB": {"r²SCAN+rVV10": 0.0, "HSE06+rVV10": 0.0, "rev-vdW-DF2": 0.0, "RPBE": 0.0}, "highest_filled_and_lowest_empty_level_from_the_upper_vacuum_eV": {"r²SCAN+rVV10": [-5.96, -4.96], "HSE06+rVV10": [-6.25, -4.8]}, "about": "This is the lowest form that was found from starts near the plain cut. One whose atoms have hopped to other sites could be lower.", "largest_move_as_the_opening_relaxed_A": 0.09}, "free_atom_moment_muB": {"r²SCAN+rVV10": 1.0, "HSE06+rVV10": 1.0, "rev-vdW-DF2": 1.0, "RPBE": 1.0}, "energies": {"barrier_from_above_eV": {"r²SCAN+rVV10": 5.62, "HSE06+rVV10": 5.32, "rev-vdW-DF2": 5.64, "RPBE": 5.7}, "barrier_from_below_eV": {"r²SCAN+rVV10": 5.24, "HSE06+rVV10": 4.95, "rev-vdW-DF2": 5.22, "RPBE": 5.37}, "binding_energy_eV": {"r²SCAN+rVV10": 2.75, "HSE06+rVV10": 3.01, "rev-vdW-DF2": 2.55, "RPBE": 1.9}, "top_over_the_free_atom_eV": {"r²SCAN+rVV10": 2.87, "HSE06+rVV10": 2.31, "rev-vdW-DF2": 3.1, "RPBE": 3.8}, "deepest_minimum_over_the_solid_metal_eV": {"r²SCAN+rVV10": -0.11}, "top_over_the_solid_metal_eV": {"r²SCAN+rVV10": 5.51}, "deepest_minimum_over_an_adatom_on_the_perfect_sheet_eV": {"r²SCAN+rVV10": -1.03, "HSE06+rVV10": -1.17, "rev-vdW-DF2": -0.97, "RPBE": -0.92}, "top_over_an_adatom_on_the_perfect_sheet_eV": {"r²SCAN+rVV10": 4.59, "HSE06+rVV10": 4.16, "rev-vdW-DF2": 4.67, "RPBE": 4.78}}, "agreement": {"barrier_from_above": "The 4 functionals span 0.38 eV (7% of r²SCAN+rVV10's value), and agree on the sign.", "binding_energy": "The 4 functionals span 1.11 eV (40% of r²SCAN+rVV10's value), and agree on the sign.", "top_over_the_free_atom": "The 4 functionals span 1.49 eV (52% of r²SCAN+rVV10's value), and agree on the sign."}, "rates": {"about": "log₁₀ of the passages a second of an atom at the upper landing, by Arrhenius's law with an assumed, and not calculated, attempt frequency of 10¹³ per second. It leaves out getting away on the far side, and the atom's leaving by easier ways.", "at_100_C": {"r²SCAN+rVV10": -62.9, "HSE06+rVV10": -58.9, "rev-vdW-DF2": -63.2, "RPBE": -64.0, "spread_in_decades": 5.1}, "at_400_C": {"r²SCAN+rVV10": -29.1, "HSE06+rVV10": -26.8, "rev-vdW-DF2": -29.2, "RPBE": -29.7, "spread_in_decades": 2.8}}, "landing_from_above": {"height_A": 2.81, "nearest_neighbours_A": {"S": [3.31, 3.31], "Mo": [3.39, 3.39, 3.41]}, "guest_hirshfeld_moment_muB": 0.03, "guest_bader_charge_e": 0.52, "largest_move_of_a_sheet_atom_A": 0.08, "cell_moment_muB": {"r²SCAN+rVV10": 1.0, "HSE06+rVV10": 1.0, "rev-vdW-DF2": 1.0, "RPBE": 1.0}, "highest_filled_and_lowest_empty_level_from_the_upper_vacuum_eV": {"r²SCAN+rVV10": [-5.46, -4.87], "HSE06+rVV10": [-5.87, -4.7]}}, "landing_from_below": {"height_A": -3.66, "nearest_neighbours_A": {"S": [2.84, 2.88, 2.91]}, "guest_hirshfeld_moment_muB": 0.0, "guest_bader_charge_e": 0.73, "largest_move_of_a_sheet_atom_A": 0.09, "cell_moment_muB": {"r²SCAN+rVV10": 1.0, "HSE06+rVV10": 1.0, "rev-vdW-DF2": 1.0, "RPBE": 1.0}, "highest_filled_and_lowest_empty_level_from_the_upper_vacuum_eV": {"r²SCAN+rVV10": [-5.49, -4.85], "HSE06+rVV10": [-6.01, -4.72]}}, "top_of_the_path": {"height_A": -1.92, "nearest_neighbours_A": {"S": [2.28], "Mo": [2.54]}, "guest_hirshfeld_moment_muB": 0.02, "guest_bader_charge_e": 0.76, "sheet_bonds_opened": ["Mo–S from 2.38 to 4.53 Å"], "largest_move_of_a_sheet_atom_A": 1.45, "cell_moment_muB": {"r²SCAN+rVV10": 1.0, "HSE06+rVV10": 1.0, "rev-vdW-DF2": 1.0, "RPBE": 1.0}, "highest_filled_and_lowest_empty_level_from_the_upper_vacuum_eV": {"r²SCAN+rVV10": [-5.71, -5.26], "HSE06+rVV10": [-5.96, -5.2]}, "energy_of_bending_the_sheet_alone_eV": 6.17}, "path": {"about": "From above to below, in r²SCAN+rVV10, without the finer mesh. Energies count from the landing from above, and the images' include the smearing's entropy.", "steps": [{"minimum_eV": 0.0, "height_A": 2.81, "nearest_neighbours_A": {"S": [3.31, 3.31], "Mo": [3.39, 3.39, 3.41]}}, {"hop": "climbed", "top_eV": 5.56, "images_height_A": [2.81, 2.06, 1.88, 1.36, 0.44, -0.98, -1.92, -2.98, -3.66], "images_eV": [0.0, 1.96, 2.5, 3.67, 4.14, 5.22, 5.56, 3.44, 0.38], "images_cell_moment_muB": [1.0, 3.0, 1.0, 1.0, 1.0, 1.0, 1.0, 1.0, 1.0]}, {"minimum_eV": 0.38, "height_A": -3.66, "nearest_neighbours_A": {"S": [2.84, 2.88, 2.91]}}], "crosses_this_far_from_the_axis_A": 0.9, "higher_paths_tops_eV": [5.79]}, "structures": {"about": "Cartesian positions in Å, from r²SCAN+rVV10, of the guest and of 24 of the sheet's atoms about its way.", "cell": [[14.561, 8.407, 0.0], [-14.561, 8.407, 0.0], [0.0, 0.0, 17.0]], "empty": ["Mo 3.20 -1.85 -0.03", "Mo 1.58 0.91 -0.06", "S 3.15 0.00 1.51", "S 3.22 0.02 -1.57", "Mo 4.84 0.94 0.00", "Mo -1.58 0.91 -0.06", "S 0.00 0.00 -1.59", "S -1.57 2.73 1.51", "S -1.63 2.78 -1.57", "Mo 0.00 3.70 -0.03", "S 1.57 2.73 1.51", "S 1.63 2.78 -1.57", "Mo 3.23 3.72 0.00", "S 4.84 2.80 1.55", "S 4.86 2.80 -1.52", "Mo -3.20 -1.85 -0.03", "S -1.58 -2.73 1.51", "S -1.59 -2.80 -1.57", "Mo 1.61 -4.66 0.00", "Mo 0.00 -1.82 -0.06", "S 1.58 -2.73 1.51", "S 1.59 -2.80 -1.57", "S -3.15 0.00 1.51", "S -3.22 0.02 -1.57"], "landing_from_above": ["In 0.09 -0.05 2.75", "Mo 3.22 -1.86 -0.01", "Mo 1.60 0.97 -0.10", "S 3.15 0.02 1.50", "S 3.25 0.00 -1.57", "Mo 4.84 0.94 0.00", "Mo -1.57 0.91 -0.06", "S 0.01 -0.01 -1.59", "S -1.56 2.74 1.51", "S -1.63 2.79 -1.57", "Mo 0.00 3.72 -0.03", "S 1.59 2.77 1.51", "S 1.63 2.83 -1.59", "Mo 3.23 3.74 -0.01", "S 4.84 2.80 1.54", "S 4.86 2.80 -1.53", "Mo -3.22 -1.86 -0.03", "S -1.60 -2.76 1.51", "S -1.64 -2.83 -1.59", "Mo 1.61 -4.66 0.00", "Mo -0.04 -1.88 -0.10", "S 1.56 -2.74 1.50", "S 1.63 -2.81 -1.57", "S -3.15 -0.02 1.51", "S -3.23 0.01 -1.56"], "landing_from_below": ["In 1.55 0.93 -3.73", "Mo 3.22 -1.87 -0.03", "Mo 1.66 0.91 -0.11", "S 3.18 -0.01 1.49", "S 3.29 -0.02 -1.60", "Mo 4.86 0.93 -0.01", "Mo -1.66 0.93 -0.10", "S -0.02 0.00 -1.56", "S -1.60 2.73 1.50", "S -1.64 2.83 -1.58", "Mo -0.02 3.73 -0.02", "S 1.59 2.72 1.47", "S 1.62 2.85 -1.58", "Mo 3.24 3.73 -0.01", "S 4.85 2.79 1.53", "S 4.87 2.81 -1.54", "Mo -3.22 -1.86 -0.02", "S -1.58 -2.72 1.52", "S -1.61 -2.81 -1.56", "Mo 1.61 -4.66 0.01", "Mo 0.01 -1.85 -0.06", "S 1.59 -2.73 1.51", "S 1.60 -2.82 -1.57", "S -3.18 0.00 1.51", "S -3.28 0.00 -1.59"], "top_of_the_path": ["In 0.98 0.57 -2.19", "Mo 3.29 -1.87 -0.07", "Mo 2.46 1.42 -0.32", "S 3.30 0.00 1.45", "S 3.71 -0.17 -1.68", "Mo 5.08 0.79 0.05", "Mo -1.77 0.73 -0.42", "S -0.98 -0.56 -2.49", "S -1.51 2.51 1.30", "S -1.59 2.81 -1.68", "Mo 0.03 3.78 -0.07", "S 1.65 2.86 1.45", "S 1.71 3.29 -1.69", "Mo 3.22 4.00 0.06", "S 4.83 2.79 1.55", "S 4.77 2.75 -1.43", "Mo -3.36 -1.94 -0.13", "S -1.64 -2.69 1.36", "S -1.84 -3.07 -1.70", "Mo 1.58 -4.59 -0.03", "Mo -0.26 -1.90 -0.42", "S 1.42 -2.56 1.30", "S 1.64 -2.78 -1.68", "S -3.15 -0.07 1.36", "S -3.58 -0.06 -1.70"]}, "notes_on_the_results": {"doubts": ["The top is a crossing of two electronic states, and not a smooth saddle. Other functionals would put that crossing elsewhere, so their single points there are probably too low."]}, "run_times": ["relaxation with r²SCAN+rVV10 in our DFT code (3 atoms): 6 s on 8 vCPUs (AMD EPYC).", "starting structures, relaxed by the learned potential PET-MAD-S 1.6 (80 atoms): 47 s on 4 vCPUs (AMD EPYC).", "r²SCAN+rVV10 relaxations in our DFT code, with searches for lower electronic states, 20 runs (80 to 81 atoms): 99 to 946 s each on 16 vCPUs (AMD EPYC, Intel Xeon).", "a search for resting places and paths, by the learned potential PET-MAD-S 1.6 (81 atoms): 989 s on 8 vCPUs (Intel Xeon).", "r²SCAN+rVV10 climbing elastic band in our DFT code, with a search for lower electronic states at its top, 3 runs (81 atoms): 2,516 to 5,474 s each on 16 vCPUs (Intel Xeon).", "single points in our DFT code, with searches for lower electronic states, by r²SCAN+rVV10, rev-vdW-DF2, RPBE, 5 runs (1 to 81 atoms): 237 to 1,259 s each on 16 vCPUs (AMD EPYC, AMD EPYC 9755, Intel Xeon).", "HSE06+rVV10 single point in our DFT code, started from r²SCAN+rVV10's, with searches for lower electronic states, 4 runs (1 to 81 atoms): 30 to 56 s each on one H100.", "single points in our DFT code, with searches for lower electronic states, by r²SCAN+rVV10 (80 atoms): 827 s on 16 vCPUs (Intel Xeon).", "HSE06+rVV10 single point in our DFT code, started from r²SCAN+rVV10's, with searches for lower electronic states (80 atoms): 61 s on one H200.", "r²SCAN+rVV10 relaxation of the solid metal in our DFT code (1 atoms): 17 s on 8 vCPUs (AMD EPYC)."]}